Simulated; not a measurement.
{"formula": "SrY2O4", "space_group": "Pnma", "property": "point defect", "of": {"defect": "Zr on Y's site", "site": ["Y", "4c", 0.0771, 0.25, 0.8895]}, "method": {"name": "DD-RSH-CAM supercell at one k-point, with the atoms relaxed from where r²SCAN left them after a search in PBEsol, and corrected for its size, with r²SCAN's changes of energy in a larger supercell of 168 atoms", "program": "VASP 6.6.1, with our DFT code for the band gap and the permittivities, and pydefect 0.10.1 for the correction", "known_error": "Seventeen donors' levels were 0.19 eV from measured ones on average, but the six deeper than 0.1 eV were 0.4 off and the worst 1.7; those tests had no larger supercell and no relaxation in the hybrid."}, "notes": ["Only the nearest neighbours are listed, so longer bonds may be left out. An element's sites are numbered in the order in which the structure lists them.", "In our tests on nine oxides of Zn, Cd or main-group metals, DD-RSH-CAM's gap was always wider than the measured one, by 0.7 eV on average. So this gap may be too wide, and levels may lie nearer one edge or both than is given.", "The remaining notes are on the crystal's structure and ground state.", "The gap in r²SCAN is typically 20 to 30% too narrow, by our tests."], "caution": "Some of these results are doubtful; see the notes after them.", "values": {"host_band_gap_eV": 6.81, "stable_charges": [1, 0], "further_charges_may_be_stable": true, "transition_levels": [{"charges": "+1/0", "above_valence_band_eV": 6.26, "below_conduction_band_eV": 0.55}], "capture_of_a_carrier": {"charge_before": 0, "captures": "hole", "zero_phonon_line_eV": 6.26, "relaxation_energy_eV": 1.24, "mean_phonon_energy_meV": 65, "huang_rhys_factor": 19.2, "classical_barrier_to_nonradiative_capture_eV": 5.08, "emission_peak_if_radiative_eV": 5.02, "emission_width_at_300_K_eV": 0.73}}, "structure": {"cell": {"a": 10.072, "b": 3.409, "c": 11.92}, "sites": [["Sr", "4c", 0.2472, 0.25, 0.1496], ["Y", "4c", 0.0769, 0.25, 0.3879], ["Y", "4c", 0.0771, 0.25, 0.8895], ["O", "4c", 0.075, 0.25, 0.5773], ["O", "4c", 0.2886, 0.25, 0.8249], ["O", "4c", 0.3742, 0.25, 0.5199], ["O", "4c", 0.4853, 0.25, 0.2839]], "relaxed_in": "r²SCAN", "starting_structure": "a measured one from the Crystallography Open Database"}, "ground_state": {"method": "r²SCAN", "program": "our DFT code", "energy_above_hull_meV_per_atom": 0, "magnetic_order": "none"}, "notes_on_the_results": {"notes": ["Charges from +1 to −1 were calculated, in a supercell of 84 atoms whose images lie 10.1 Å apart. There, at one mean-value k-point, away from Γ, VASP relaxed 34 defect structures with PBEsol, and then, with r²SCAN, the best at each charge that the defect held. A relaxation stops, often at its first step in the second functional, once it is predicted to gain under 4 meV more in the first or 8 meV in the second, and that gain is counted. One that runs out of steps may have up to 50 meV left. The size correction (after Kumagai and Oba) uses a static permittivity of 17 to 22 by axis. Each of two sites of Y had its own search through the charges. The numbers here are for the site Y2, on which the defect costs least in r²SCAN, to within 0.05 eV, at a charge of 0.", "VASP then relaxed the perfect cell and two of the defect's structures in DD-RSH-CAM, on the same lattice. The perfect cell's atoms moved by up to 0.06 Å, which gained 0.20 eV, and the defect's structures were given the same moves beforehand. The valence-band top is the perfect cell's highest level, moved by r²SCAN's step from its k-point to the true top. The gap of 6.81 eV is DD-RSH-CAM's by our DFT code on r²SCAN's structure, plus the 0.08 eV by which relaxing widened it at the cell's k-point. DD-RSH-CAM's share of exact exchange falls from 100% at short range to 26% at long range, which is the inverse of the crystal's electronic permittivity, and is half way between at 0.3 Å.", "With r²SCAN, VASP also relaxed the states that are stable or nearly so in a larger supercell, of 168 atoms whose images lie 14.4 Å apart, and corrected them likewise. That changed their energies by −0.03 eV at +1 and 0.00 eV at 0. DD-RSH-CAM wasn't run in that cell, and its energies at those charges are given the same changes.", "As the Fermi level rises through the gap, the defect's charge goes from +1 to 0. (+1/0) lies 6.26 eV above the valence-band top and 0.55 eV below the conduction-band bottom. No negative state was found to be stable in the gap (but no starting structure put a second electron into the first one's distortion).", "Counting from the valence-band top, the study from r²SCAN's energies, in HSE06's gap of 5.3 eV, has (+1/0) at 4.78 eV. That puts (+1/0) 0.53 eV below HSE06's conduction-band bottom. That study's energy at a charge of 0 isn't plain r²SCAN's, whose self-interaction tends to spread a carrier. The trapped electron's energy is taken from its orbital, as calculated in the same structure without that carrier.", "At a charge of +1, it has 6 O at 2.07 to 2.19 Å, where Y had 6 O at 2.21 to 2.36 Å. At a charge of 0, with one unpaired electron and 77% of the atoms' spin on one Zr, it has 6 O at 2.15 to 2.32 Å, where Y had 6 O at 2.21 to 2.36 Å.", "The defect's own relaxation in DD-RSH-CAM gained 0.01 eV at +1 and 0.01 eV at 0. With self-interaction taken out, the study in r²SCAN traps an electron 0.53 eV from the conduction-band bottom, at a charge of 0. Methods can differ by half an eV or more on such a carrier, even on one structure.", "At a charge of 0 the defect can capture a hole from the valence-band top, which frees 6.26 eV. The atoms then move, by 2.0 amu^½ Å in mass-weighted distance, and give 1.24 eV to phonons, so the emission peaks at 5.02 eV. Of that relaxation, 0.39 eV is the correction for the cell's size, mostly for the ions' polarisation beyond it. The motion and its forces are only those within the cell. By the forces that set off that motion, the phonons' mean energy is 65 meV, and so the Huang–Rhys factor is 19. That makes the band 0.67 eV wide at half its height in the cold, and 0.73 eV at 300 K. The two states' parabolas cross 5.1 eV up, which is the classical barrier to capture without light. Any error in DD-RSH-CAM's gap passes into these energies. Stiff modes rule the phonons' mean energy, so the Huang–Rhys factor is a lower bound. This isn't the light of a transition within Zr's own d or f shells, which wasn't calculated. This hybrid's light wasn't checked against measurement.", "Where Zr has a partly filled d or f shell, its levels are less sure, since its starting structures and spins come from semilocal functionals, and a hybrid too can misplace such a shell. At a charge of −1 the extra electrons spread widely from each of the search's usual starting structures that settled in PBEsol, whose conduction band lies too low. So four distorted starting structures were relaxed again at a k-point where that band lies 0.69 eV higher. None gave a settled structure with those electrons localised in the gap. A DX centre isn't ruled out.", "The levels on the other site are only for information, and are from r²SCAN's energies in the first supercell, counted from HSE06's valence-band top. On Y1 it costs 0.28 eV more in mid-gap, and has (+1/0) at 4.48 eV."]}, "run_times": {"this_property": ["Our DFT code, r²SCAN DFPT permittivity and Born charges with their ground state (28 atoms, 24 k-points, further k-points of its own for the field's response): 60 s on 4 vCPUs (Intel Xeon Platinum 8488C).", "Our DFT code, RPA@r²SCAN dielectric matrix at one q-point with its ground state (28 atoms, 3 k-points, 1,708 empty bands, 150 eV screening cutoff): 45 s on 16 vCPUs (AMD EPYC).", "Our DFT code, DD-RSH-CAM single point (28 atoms, 12 k-points): 2.2 min on 16 vCPUs (AMD EPYC).", "Our DFT code, DD-RSH-CAM's screened stand-in single point with band energies (28 atoms, 12 k-points, bands at 5 k-points): 1.7 min on 16 vCPUs (AMD EPYC 9R45).", "Our DFT code, r²SCAN single point (28 atoms, 24 k-points): 5 s on 16 vCPUs (AMD EPYC).", "Our DFT code, HSE06 single point with band energies (28 atoms, 12 k-points, bands at 5 k-points): 2.6 min on 16 vCPUs (AMD EPYC).", "Our DFT code, r²SCAN single point with band energies (28 atoms, 48 k-points, bands at 4 k-points): 25 s on 4 vCPUs (Intel Xeon 6975P-C).", "Our DFT code, r²SCAN DFPT Γ-point phonons, permittivity and Born charges with their ground state (28 atoms, 24 k-points, further k-points of its own for the field's response): 80 s on 16 vCPUs (AMD EPYC).", "pydefect, finite-size charge corrections, 50 runs: 2 to 5 s each on 4 vCPUs, summing to 1.9 min.", "Its runs, timed or not, include those on the perfect crystal, and the semilocal search for the defect's structures."]}}